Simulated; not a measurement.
{"formula": "Hg3TiO2F6", "space_group": "R-3m", "property": "refractive index and optical absorption", "method": {"name": "r²SCAN+rVV10 by independent particles, moved to HSE06's gap, without excitons, local fields, phonons or spin–orbit coupling", "program": "dft", "known_error": "In our tests on 54 crystals with direct gaps over 1.2 eV, it missed the refractive index measured below the gap by 3% on average, while Abbe numbers were about a quarter too high, and absorption near the edge was often only half the measured."}, "notes": ["Local fields would lower the index and the absorption most for light polarised perpendicular to its layers. In our tests on four layered semiconductors, that index less the one within the layers was 0.2 to 0.6 too high, so a large birefringence may be half the real one, and a small one many times too small or of the wrong sign. If p, d or f levels of Hg form a band edge, spin–orbit coupling mixes them, which can brighten a weak or forbidden transition, though not one that parity forbids, and can shrink the spread between polarisations.", "The onsets share the error of HSE06's gap. In our tests on 25 oxides of early transition metals to which it gave 2 to 4 eV, HSE06 missed the measured gap, mostly an edge of absorption, by 0.4 eV on average, and was usually too wide.", "The remaining notes are on the crystal's structure and ground state.", "The gap of a halide in r²SCAN+rVV10 is typically 25 to 35% too narrow, by our tests."], "structure": {"cell": {"a": 7.218, "c": 11.316}, "sites": [["Hg", "9d", 0.5, 0, 0.5], ["Ti", "3b", 0, 0, 0.5], ["O", "6c", 0, 0, 0.1657], ["F", "18h", 0.1214, 0.8786, 0.5962]], "relaxed_in": "r²SCAN+rVV10", "starting_structure": "a calculated one, made by putting other elements into a structure from the Materials Project or the Crystallography Open Database and relaxing it with the learned potential PET-OMat"}, "values": {"refractive_index_at_long_wavelengths": 1.89, "electronic_permittivity": 3.55, "refractive_index_at_589_nm": 1.93, "refractive_index_at_589_nm_by_polarisation": {"across c": 2.01, "along c": 1.76}, "birefringence_at_long_wavelengths": 0.217, "birefringence_at_589_nm": 0.241, "abbe_number": null, "onset_of_direct_absorption_at_1_per_μm_eV": 4.16, "onset_above_band_gap_eV": 1.6, "onset_of_direct_absorption_at_10_per_μm_eV": 5.02, "direct_absorption_at_589_nm_per_μm": 0, "efficiency_of_an_ideal_solar_cell_0.5_μm_thick_by_direct_absorption_percent": 0.2}, "ground_state": {"method": "r²SCAN+rVV10", "program": "dft", "energy_above_hull_meV_per_atom": 0, "magnetic_order": "none"}, "notes_on_the_results": {"notes": ["Every transition is moved up by 1.33 eV, which makes the least direct gap 2.69 eV, as in HSE06. The band gap in HSE06 is 2.56 eV, and without phonons nothing is absorbed between the two.", "The transition across r²SCAN+rVV10's least direct gap, at Γ, is forbidden or nearly so: its Kane energy 2|p|²/m is under 0.01 eV. The first transition at that point whose mean Kane energy is 1 eV or more lies 2.38 eV higher.", "Direct absorption that is under 1 per μm, but can still matter in a thick piece, begins at the least direct gap of 2.69 eV.", "Some polarisation reaches 1 per μm at 3.94 eV, and at 4.56 eV all of them do, a spread of 0.62 eV. By axis, it is first reached at 4.56 eV across c and 3.94 eV along c.", "Up to 10 eV, the mean ε₂, smoothed by 0.1 eV, has peaks of 3.5 at 5.3 eV, 3.7 at 6.1 eV and 3.5 at 7.1 eV.", "The mean index rises by 0.0333 from 656 to 486 nm, for an Abbe number of 27.9, which doesn't count, since the crystal absorbs at or near those wavelengths.", "Sunlight (AM1.5G) offers 5.5 mA/cm² above the band gap of 2.56 eV, of which a film 500 nm thick on a mirror, with no reflection at its front, absorbs 0.1 by direct transitions. With only the radiative loss of a perfect absorber with that gap, a film's efficiency would be 0.2%."]}, "run_times": {"this_property": ["HSE06 single point with band energies (12 atoms, 108 k-points, bands at 1 k-point): 21 s on 16 vCPUs (Intel Xeon).", "r²SCAN+rVV10 single point with independent-particle optics (12 atoms, 108 k-points, 105 bands, k·p interpolation between the k-points): 83 s on 4 vCPUs (Intel Xeon).", "r²SCAN+rVV10 single point with independent-particle optics (12 atoms, 108 k-points, 1 k-point for the optics, 21 empty bands): 18 s on 4 vCPUs (Intel Xeon).", "Together these used 12 vCPU-minutes."]}}